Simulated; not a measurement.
{"formula": "Hf3TiAs4", "space_group": "P3m1", "property": "plasma frequency and Fermi velocity", "method": {"name": "r²SCAN", "program": "The DFT code and BoltzTraP2 26.3.1", "known_error": "In our tests on 28 metals, its plasma frequencies missed the measured ones by 13% in the median and were mostly too high, most of all in the magnets Fe and FeSn, at 1.7 and 2.6 times the measured."}, "notes": ["BoltzTraP2 interpolated the bands from 3200 irreducible k-points. The sums over the Fermi surface are at 300 K, without spin–orbit coupling. The plasma frequency is Drude's, unscreened. All electrons are taken to have one mean free path λ, which isn't calculated. Correlations that make electrons heavier are left out."], "values": {"plasma_frequency_eV": 2.73, "rms_fermi_velocity_1e5_m_per_s": 3.94, "resistivity_times_mean_free_path_1e-16_ohm_m2": 28.2, "lowest_plasma_frequency_eV": 1.99, "highest_plasma_frequency_eV": 3.04, "resistivity_times_mean_free_path_along_best_axis_1e-16_ohm_m2": 23.4, "resistivity_times_mean_free_path_along_worst_axis_1e-16_ohm_m2": 48.3}, "structure": {"cell": {"a": 3.76, "c": 12.523}, "sites": [["Hf", "1a", 0, 0, 0], ["Hf", "1a", 0, 0, 0.2704], ["Hf", "1b", "1/3", "2/3", 0.5125], ["Ti", "1b", "1/3", "2/3", 0.773], ["As", "1a", 0, 0, 0.6465], ["As", "1b", "1/3", "2/3", 0.1354], ["As", "1c", "2/3", "1/3", 0.3912], ["As", "1c", "2/3", "1/3", 0.879]], "relaxed_in": "r²SCAN", "starting_structure": "a calculated one from the Open Quantum Materials Database"}, "ground_state": {"method": "r²SCAN", "program": "dft", "energy_above_hull_meV_per_atom": 1, "magnetic_order": "none"}, "notes_on_the_results": {"notes": ["The plasma frequency is 3.04 eV in the ab plane and 1.99 along c, with a root mean square of 2.73. On their own k-mesh, these sums have 0.35 states per eV and atom at the Fermi level.", "The resistivity times λ is 23.4 × 10⁻¹⁶ Ω m² in the ab plane and 48.3 along c, with a harmonic mean of 28.2."]}, "run_times": {"this_property": ["r²SCAN single point with band energies (8 atoms, 432 k-points, bands at 69 k-points): 21 s on 4 vCPUs (AMD EPYC).", "r²SCAN single point with band energies, 9 runs (8 atoms, 432 k-points): from 14 s (bands at 184 k-points) to 68 s (bands at 1,600 k-points) on 16 vCPUs (AMD EPYC), summing to 5.4 min.", "BoltzTraP2, band interpolation and Boltzmann transport, 4 runs (8 atoms, 8 bands): from 3 s (184 irreducible k-points) to 10 s (1,176 irreducible k-points) on 4 vCPUs (AMD EPYC), summing to 21 s.", "BoltzTraP2, band interpolation and Boltzmann transport (8 atoms, 8 bands, 3,200 irreducible k-points): 52 s on 32 vCPUs (AMD EPYC).", "Together these used 1.9 vCPU-hours."]}}